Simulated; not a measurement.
{"formula": "Sr6YAl(BO3)6", "space_group": "R-3", "property": "point defect", "of": {"defect": "Si on Al's site"}, "method": {"name": "r²SCAN supercell at one k-point, searched from several starting structures in PBEsol, corrected for its size, and set against HSE06's band edges", "program": "VASP 6.6.1, with our DFT code for the band edges and the permittivity, and pydefect 0.10.1 for the correction"}, "notes": ["Charges from +1 to −1 were calculated, in a supercell of 128 atoms whose images lie 12.2 Å apart. There, at one mean-value k-point, away from Γ, VASP relaxed eleven defect structures with PBEsol, and then, with r²SCAN, the best at each charge that the defect held. A relaxation stops, often at its first step in the second functional, once it is predicted to gain under 4 meV more in the first or 8 meV in the second, and that gain is counted. One that runs out of steps may have up to 50 meV left. The size correction (after Kumagai and Oba) uses a static permittivity of 10.1 to 10.4 by axis.", "The remaining notes are on the crystal's structure and ground state.", "The gap in r²SCAN is typically 20 to 30% too narrow, by our tests."], "caution": "Some of these results are doubtful; see the notes after them.", "structure": {"cell": {"a": 12.164, "c": 9.089}, "sites": [["Sr", "18f", 0.042, 0.4725, 0.3045], ["Y", "3a", 0, 0, 0], ["Al", "3b", 0, 0, 0.5], ["B", "18f", 0.0573, 0.1901, 0.244], ["O", "18f", 0.0088, 0.2633, 0.195], ["O", "18f", 0.0312, 0.8701, 0.151], ["O", "18f", 0.0413, 0.1494, 0.3884]], "relaxed_in": "r²SCAN", "starting_structure": "a calculated one from the Materials Cloud three-dimensional crystals database, as copied in the data set Massive Atomic Diversity"}, "values": {"host_band_gap_eV": 6.82, "stable_charges": [1, -1], "transition_levels": [{"charges": "+1/-1", "above_valence_band_eV": 5.38, "below_conduction_band_eV": 1.44}], "formation_energy_with_fermi_level_at_valence_band_top_eV": {"+1": -3.01, "0": 3.0, "-1": 7.74}, "formation_energy_with_fermi_level_in_mid_gap_eV": 0.4, "growth_for_these_energies": {"favours_the_defect": "most", "chemical_potentials_from_elements_at_0_K_eV": {"Si": -0.75, "Al": -2.38}, "in_equilibrium_with": ["solid Sr₃(BO₃)₂ from the Materials Project", "solid YBO₃ from the Materials Project", "solid SrB₆ from the Materials Project", "solid SrB₂O₄ from the Materials Project", "solid SrSiO₃ from the Materials Project"]}}, "ground_state": {"method": "r²SCAN", "program": "our DFT code", "energy_above_hull_meV_per_atom": 0, "magnetic_order": "none"}, "notes_on_the_results": {"notes": ["Aligned by the mean electrostatic potential, HSE06's valence-band top lies 0.85 eV below r²SCAN's, and its conduction-band bottom 0.22 eV above r²SCAN's, whose gap is 5.75 eV with the supercell's settings. Unless it is said below, a deep level stays put while those edges move, so its depth changes by that edge's shift.", "The level (+1/−1) takes more than one electron at once (negative U), and there the charge 0 lies 0.63 eV higher.", "At a charge of +1, it has 6 O at 1.80 Å, where Al had 6 O at 1.92 Å. At a charge of −1, it has 3 O at 1.77 Å, where Al had 6 O at 1.92 Å (of which 3 O are now 2.93 Å away), and 3 O atoms have moved 1.1 Å away from the defect's site.", "O₂ is taken as no richer than at 1000 K and 1 bar, and all else is at 0 K. With the Fermi level less than 3.01 eV above the valence-band top its energy is below zero, so it would form until it had pushed the Fermi level back.", "Only the nearest neighbours are listed, so longer bonds may be left out. HSE06 often makes so wide a gap too narrow, by a few tenths of an eV or, in the widest, by over 2 eV, so levels may lie further from one edge or both than is given, and one just inside the true gap may be missed. The edges' error also passes into the formation energies of charged states, and of those with a shallow or localised carrier."], "on_the_method": {"known_error": "Twenty donors' levels were 0.15 eV from measured ones on average, but the seven deeper than 0.1 eV were 0.4 off and the worst 1.4; formation energies were 0.5 eV off for Schottky and Frenkel pairs, nearly all in halides, and a like calculation of neutral oxygen vacancies was 0.8 eV off."}}, "run_times": {"this_property": ["Our DFT code, r²SCAN single point (32 atoms, 3×3×3 k-mesh): 13 s on 4 vCPUs (AMD EPYC).", "Our DFT code, HSE06 single point with band energies (32 atoms, 3×3×3 k-mesh, bands at 1 k-point): 1.7 min on 16 vCPUs (Intel Xeon).", "Our DFT code, r²SCAN single point with band energies (32 atoms, 4×4×4 k-mesh, bands at 4 k-points): 12 s on 16 vCPUs (Intel Xeon).", "Our DFT code, r²SCAN DFPT Γ-point phonons, permittivity and Born charges with their ground state (32 atoms, 3×3×3 k-mesh, further k-points of its own for the field's response): 59 s on 16 vCPUs (AMD EPYC).", "pydefect, finite-size charge corrections, 10 runs: 2 to 3 s each on 4 vCPUs, summing to 23 s.", "Its runs, timed or not, include those on the perfect crystal, and any on an element, but not those behind its hull of competing phases."]}}